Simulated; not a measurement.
{"formula": "La3AuS6", "space_group": "P-1", "property": "relaxed structure and formation energy", "method": {"name": "r²SCAN+rVV10", "program": "dft"}, "notes": ["A learned potential took the relaxation's first steps, and DFT finished it. No distortion of lower symmetry was looked for, except any that an order of spins or orbitals brings, so the crystal may be unstable against one.", "The values with spin–orbit coupling rest on a further run, with no atom moved. All the others leave it out.", "The hull is built from a list of measured and predicted phases of these elements, in the same method. Most of those were relaxed by a learned potential and then loosely by DFT, which in a few left the potential's cell as it was.", "In our tests the cohesive energies of 22 transition metals missed by 0.4 eV per atom on average, and a compound carries its elements' errors in proportion.", "A label such as La1 counts that element's sites, in the structure's order.", "The formation energy is relative to double hcp La, fcc Au and orthorhombic S₈.", "Our list of phases has no other structure of this formula, so none was compared.", "The gap in r²SCAN+rVV10 is typically 20 to 30% too narrow, by our tests."], "values": {"formation_energy_eV_per_atom": -1.854, "energy_above_hull_meV_per_atom": 112, "cohesive_energy_eV_per_atom": 5.35, "band_gap_eV": 1.16, "gap_is_direct": false, "least_direct_gap_eV": 1.25, "density_g_per_cm3": 5.23, "volume_Å3_per_atom": 25.58, "magnetic_order": "none", "formation_energy_with_spin_orbit_eV_per_atom": -1.859, "band_gap_with_spin_orbit_eV": 1.19, "least_direct_gap_with_spin_orbit_eV": 1.26, "dimensions_of_bonding": 3, "is_polar": false, "nearest_neighbours_Å": {"Au–S": 2.36, "La–S": 2.81}, "neighbours": {"La1": "8 S (6 at 2.86 to 2.92 and 2 at 3.60 Å) [distorted LaS₈ cube]", "La2": "7 S at 2.81 to 3.02 Å", "Au": "4 S (2 at 2.36 and 2 at 2.39 Å) [AuS₄ square]", "S1": "1 Au at 2.39 Å and 4 La (2 at 2.98, 1 at 3.02 and 1 at 3.60 Å)", "S2": "1 Au at 2.36 Å and 3 La (1 at 2.90, 1 at 2.92 and 1 at 2.98 Å)", "S3": "4 La (1 at 2.81, 2 at 2.86 and 1 at 2.90 Å)"}, "shortest_distances_of_other_pairs_Å": {"La–Au": 3.67}, "lowest_mixture_of_other_formulas": [{"formula": "LaS2", "space_group": "Pnma", "share_of_atoms": 0.9, "formation_energy_eV_per_atom": -2.184, "structure_is_from": "the Materials Project"}, {"formula": "Au", "share_of_atoms": 0.1}], "energy_above_that_mixture_meV_per_atom": 112}, "structure": {"cell": {"a": 4.56, "b": 6.852, "c": 8.457, "alpha": 92.13, "beta": 103.13, "gamma": 95.32}, "sites": [["La", "1a", 0, 0, 0], ["La", "2i", 0.3675, 0.4611, 0.7233], ["Au", "1b", 0, 0, 0.5], ["S", "2i", 0.1406, 0.2913, 0.3771], ["S", "2i", 0.1724, 0.8114, 0.307], ["S", "2i", 0.4633, 0.7421, 0.9856]], "relaxed_in": "r²SCAN+rVV10", "before_relaxation": {"source": "a calculated one from the Open Quantum Materials Database", "space_group": "P-1", "cell": {"a": 4.708, "b": 6.813, "c": 8.302, "alpha": 92.77, "beta": 103.68, "gamma": 93.39}, "sites": [["La", "1a", 0, 0, 0], ["La", "2i", 0.3617, 0.4677, 0.7212], ["Au", "1b", 0, 0, 0.5], ["S", "2i", 0.1432, 0.2837, 0.3672], ["S", "2i", 0.1614, 0.7911, 0.307], ["S", "2i", 0.481, 0.7486, 0.9903]]}}, "notes_on_the_results": {"notes": ["Through its 8 S, La1 shares edges with 10 La and 2 Au, and corners with 2 La. Through its 7 S, La2 shares edges with 9 La and 1 Au, and corners with 1 La and 3 Au. Through its 4 S, Au shares edges with 4 La, and corners with 6 La.", "No moments survive from a start with parallel spins.", "The band gap is indirect, from a point near k = (0.11, 0, −0.39) to the zone-boundary point k = (0, 0.5, 0). The least direct gap lies at the zone-boundary point k = (0, 0.5, 0). Here k is in the reciprocal axes of the conventional cell."], "on_the_method": {"known_error": "On compounds with a large volume per atom in our tests, it missed measured formation enthalpies by 0.06 eV per atom and volumes by 1.7% on average. Its competing phases and elements may have used any of our builds. Put on one zero, their energies agreed within 0.13 meV per atom in nine of ten, but about one magnetic run in fifty ended in another state."}}, "run_times": {"relaxation_and_ground_state": ["The learned potential PET-MAD, first guess at the structure, which DFT may not use (10 atoms): 18 s on 4 vCPUs (AMD EPYC).", "r²SCAN+rVV10 single point, 2 runs (10 atoms): 9 s (40 k-points, spin-polarised) and 12 s (162 k-points) on 16 vCPUs (AMD EPYC).", "r²SCAN+rVV10 single point (10 atoms, 24 k-points): 9 s on 4 vCPUs (AMD EPYC).", "r²SCAN+rVV10 relaxation (10 atoms, 40 k-points, 6 steps): 11 s on 16 vCPUs (AMD EPYC).", "r²SCAN+rVV10 single point with band energies, 3 runs (10 atoms, 40 k-points): from 8 s (bands at 37 k-points) to 13 s (bands at 156 k-points) on 16 vCPUs (AMD EPYC), summing to 30 s.", "r²SCAN+rVV10+SOC single point with band energies (10 atoms, 24 k-points, bands at 14 k-points): 11 s on 16 vCPUs (AMD EPYC).", "Together these used 21 vCPU-minutes."]}}